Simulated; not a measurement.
{"formula": "Mg2CoPt9", "space_group": "P4/mmm", "property": "altermagnetism and spin splitting", "method": {"name": "r²SCAN", "program": "dft", "known_error": "Its classing of a given order agreed with a second analysis for all 137 antiferromagnets in our tests, so it is as sure as the calculated order and structure."}, "notes": ["In the calculated order, spins are opposed in all of the Co–Co pairs at 3.90 Å and in none at 5.52 Å. The real crystal's pattern can be another.", "The values leave out spin–orbit coupling.", "The remaining notes are on the crystal's structure and ground state.", "r²SCAN can give a metal moments that are too large, or that the real one lacks, and can choose the wrong order."], "structure": {"cell": {"a": 3.901, "c": 11.759}, "sites": [["Mg", "2g", 0, 0, 0.3324], ["Co", "1a", 0, 0, 0], ["Pt", "1c", 0.5, 0.5, 0], ["Pt", "2e", 0, 0.5, 0.5], ["Pt", "2h", 0.5, 0.5, 0.3316], ["Pt", "4i", 0, 0.5, 0.162]], "relaxed_in": "r²SCAN", "starting_structure": "a calculated one from the Alexandria database"}, "values": {"is_altermagnet": false, "largest_spin_moment_within_a_sphere_μB": 2.34}, "ground_state": {"method": "r²SCAN", "program": "dft", "energy_above_hull_meV_per_atom": 0, "magnetic_order": "antiferromagnetic"}, "notes_on_the_results": {"notes": ["It isn't an altermagnet, since a translation takes one spin's atoms to the other's, which makes the two spins' bands the same at every k-point. None of the orders that were searched is one."]}}